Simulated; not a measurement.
{"series": "dissociative adsorption, as the crystal changes (reaction: CCl₄(g) → CCl₃* + Cl*; face: (001)-β2(2×4); cover of the other sites: none; site: a threefold atom at the trench's edge and the dimer atom that it bears)", "what_changes": "the crystal", "about": "These values are gathered from the members' own records, and the series may have further members that aren't given here. A pair of members is compared in the methods that have both. The methods disagree on it if two put it in opposite orders, each by more than any stated margin, and it's otherwise too close to tell if one is within that margin. Signs are counted likewise. A percentage is null where the mean size is within the margin. Agreement between methods doesn't show that they're right.", "quantities": [{"quantity": "the barrier from the lowest earlier minimum on the surface to the saddle, in eV", "methods_and_checks": ["Plane-wave PAW DFT on slabs in the DFT code, with no zero-point terms. A learned potential proposed the structures, r²SCAN+rVV10 converged them, and any other method is a single point on those. This sort of step missed our check against measurements. Against 3 measured activation energies of hydrides' and HCl's sticking on Si(001) and Ge(001), with zero-point terms added and the lowest of our mechanisms for each, r²SCAN+rVV10 was off by 0.33 eV on average (98% of their mean size), and too low in each. On the same structures the error was 0.26 eV (77%) in HSE06-D3(BJ), 0.21 eV (62%) in rev-vdW-DF2, 0.19 eV (57%) in RPBE. An apparent activation energy of sticking is only a rough measure of the saddle's energy from the gas. RPBE has no dispersion term, so can put a state that dispersion binds, as it does a large adsorbed molecule, far too high. The methods' agreement is therefore also counted without it."], "members": [{"member": "GaAs, at a threefold atom at the trench's edge and the dimer atom that it bears (bare Ga and bare As)", "note": "Its own record lists a doubt. One of its states has partly filled levels, and so no true spin state.", "r²SCAN+rVV10": 0.32, "HSE06-D3(BJ)": 0.58, "rev-vdW-DF2": 0.37, "RPBE": 0.44}, {"member": "InAs, at a threefold atom at the trench's edge and the dimer atom that it bears (bare In and bare As)", "note": "Its own record lists a doubt.", "r²SCAN+rVV10": 0.47, "HSE06-D3(BJ)": 0.78, "rev-vdW-DF2": 0.48, "RPBE": 0.39}], "agreement": {"margin": 0.03, "all methods but RPBE": {"on_each_member's_sign": {"agree": 2, "disagree": 0}, "on_each_pair's_order": {"agree": 1, "disagree": 0}}, "all methods": {"on_each_member's_sign": {"agree": 2, "disagree": 0}, "on_each_pair's_order": {"agree": 0, "disagree": 1}}, "HSE06-D3(BJ) against r²SCAN+rVV10": {"on_each_member's_sign": {"agree": 2, "disagree": 0}, "on_each_pair's_order": {"agree": 1, "disagree": 0}, "mean_difference": 0.285, "mean_absolute_difference_as_percent_of_the_mean_size": 72.2, "mean_absolute_difference_in_changes_between_members_as_percent_of_their_mean_size": 33.3}, "rev-vdW-DF2 against r²SCAN+rVV10": {"on_each_member's_sign": {"agree": 2, "disagree": 0}, "on_each_pair's_order": {"agree": 1, "disagree": 0}, "mean_difference": 0.03, "mean_absolute_difference_as_percent_of_the_mean_size": 7.6, "mean_absolute_difference_in_changes_between_members_as_percent_of_their_mean_size": 26.7}, "RPBE against r²SCAN+rVV10": {"on_each_member's_sign": {"agree": 2, "disagree": 0}, "on_each_pair's_order": {"agree": 0, "disagree": 1}, "mean_difference": 0.02, "mean_absolute_difference_as_percent_of_the_mean_size": 25.3, "mean_absolute_difference_in_changes_between_members_as_percent_of_their_mean_size": 133.3}}}, {"quantity": "the largest rise on the whole way from the reactants to the products, any desorption included, in eV", "methods_and_checks": ["Plane-wave PAW DFT on slabs in the DFT code, with no zero-point terms. A learned potential proposed the structures, r²SCAN+rVV10 converged them, and any other method is a single point on those. This sort of step missed our check against measurements. Against 3 measured activation energies of hydrides' and HCl's sticking on Si(001) and Ge(001), with zero-point terms added and the lowest of our mechanisms for each, r²SCAN+rVV10 was off by 0.33 eV on average (98% of their mean size), and too low in each. On the same structures the error was 0.26 eV (77%) in HSE06-D3(BJ), 0.21 eV (62%) in rev-vdW-DF2, 0.19 eV (57%) in RPBE. An apparent activation energy of sticking is only a rough measure of the saddle's energy from the gas. RPBE has no dispersion term, so can put a state that dispersion binds, as it does a large adsorbed molecule, far too high. The methods' agreement is therefore also counted without it."], "members": [{"member": "GaAs, at a threefold atom at the trench's edge and the dimer atom that it bears (bare Ga and bare As)", "note": "Its own record lists a doubt. One of its states has partly filled levels, and so no true spin state.", "r²SCAN+rVV10": 0.32, "HSE06-D3(BJ)": 0.58, "rev-vdW-DF2": 0.37, "RPBE": 0.72}, {"member": "InAs, at a threefold atom at the trench's edge and the dimer atom that it bears (bare In and bare As)", "note": "Its own record lists a doubt.", "r²SCAN+rVV10": 0.47, "HSE06-D3(BJ)": 0.78, "rev-vdW-DF2": 0.48, "RPBE": 0.65}], "agreement": {"margin": 0.03, "all methods but RPBE": {"on_each_member's_sign": {"agree": 2, "disagree": 0}, "on_each_pair's_order": {"agree": 1, "disagree": 0}}, "all methods": {"on_each_member's_sign": {"agree": 2, "disagree": 0}, "on_each_pair's_order": {"agree": 0, "disagree": 1}}, "HSE06-D3(BJ) against r²SCAN+rVV10": {"on_each_member's_sign": {"agree": 2, "disagree": 0}, "on_each_pair's_order": {"agree": 1, "disagree": 0}, "mean_difference": 0.285, "mean_absolute_difference_as_percent_of_the_mean_size": 72.2, "mean_absolute_difference_in_changes_between_members_as_percent_of_their_mean_size": 33.3}, "rev-vdW-DF2 against r²SCAN+rVV10": {"on_each_member's_sign": {"agree": 2, "disagree": 0}, "on_each_pair's_order": {"agree": 1, "disagree": 0}, "mean_difference": 0.03, "mean_absolute_difference_as_percent_of_the_mean_size": 7.6, "mean_absolute_difference_in_changes_between_members_as_percent_of_their_mean_size": 26.7}, "RPBE against r²SCAN+rVV10": {"on_each_member's_sign": {"agree": 2, "disagree": 0}, "on_each_pair's_order": {"agree": 0, "disagree": 1}, "mean_difference": 0.29, "mean_absolute_difference_as_percent_of_the_mean_size": 73.4, "mean_absolute_difference_in_changes_between_members_as_percent_of_their_mean_size": 146.7}}}, {"quantity": "the saddle's energy from the gas, in eV", "methods_and_checks": ["Plane-wave PAW DFT on slabs in the DFT code, with no zero-point terms. A learned potential proposed the structures, r²SCAN+rVV10 converged them, and any other method is a single point on those. This sort of step missed our check against measurements. Against 3 measured activation energies of hydrides' and HCl's sticking on Si(001) and Ge(001), with zero-point terms added and the lowest of our mechanisms for each, r²SCAN+rVV10 was off by 0.33 eV on average (98% of their mean size), and too low in each. On the same structures the error was 0.26 eV (77%) in HSE06-D3(BJ), 0.21 eV (62%) in rev-vdW-DF2, 0.19 eV (57%) in RPBE. An apparent activation energy of sticking is only a rough measure of the saddle's energy from the gas. RPBE has no dispersion term, so can put a state that dispersion binds, as it does a large adsorbed molecule, far too high. The methods' agreement is therefore also counted without it."], "members": [{"member": "GaAs, at a threefold atom at the trench's edge and the dimer atom that it bears (bare Ga and bare As)", "note": "Its own record lists a doubt. One of its states has partly filled levels, and so no true spin state.", "r²SCAN+rVV10": -0.2, "HSE06-D3(BJ)": -0.08, "rev-vdW-DF2": -0.09, "RPBE": 0.72}, {"member": "InAs, at a threefold atom at the trench's edge and the dimer atom that it bears (bare In and bare As)", "note": "Its own record lists a doubt.", "r²SCAN+rVV10": -0.06, "HSE06-D3(BJ)": 0.14, "rev-vdW-DF2": 0.04, "RPBE": 0.65}], "agreement": {"margin": 0.03, "all methods but RPBE": {"on_each_member's_sign": {"agree": 1, "disagree": 1}, "on_each_pair's_order": {"agree": 1, "disagree": 0}}, "all methods": {"on_each_member's_sign": {"agree": 0, "disagree": 2}, "on_each_pair's_order": {"agree": 0, "disagree": 1}}, "HSE06-D3(BJ) against r²SCAN+rVV10": {"on_each_member's_sign": {"agree": 1, "disagree": 1}, "on_each_pair's_order": {"agree": 1, "disagree": 0}, "mean_difference": 0.16, "mean_absolute_difference_as_percent_of_the_mean_size": 123.1, "mean_absolute_difference_in_changes_between_members_as_percent_of_their_mean_size": 57.1}, "rev-vdW-DF2 against r²SCAN+rVV10": {"on_each_member's_sign": {"agree": 1, "disagree": 1}, "on_each_pair's_order": {"agree": 1, "disagree": 0}, "mean_difference": 0.105, "mean_absolute_difference_as_percent_of_the_mean_size": 80.8, "mean_absolute_difference_in_changes_between_members_as_percent_of_their_mean_size": 7.1}, "RPBE against r²SCAN+rVV10": {"on_each_member's_sign": {"agree": 0, "disagree": 2}, "on_each_pair's_order": {"agree": 0, "disagree": 1}, "mean_difference": 0.815, "mean_absolute_difference_as_percent_of_the_mean_size": 626.9, "mean_absolute_difference_in_changes_between_members_as_percent_of_their_mean_size": 150.0}}}, {"quantity": "the adsorption energy, in eV", "methods_and_checks": ["Plane-wave PAW DFT on slabs in the DFT code, with no zero-point terms. A learned potential proposed the structures, r²SCAN+rVV10 converged them, and any other method is a single point on those. This sort of step missed our check against measurements. Against 3 measured activation energies of hydrides' and HCl's sticking on Si(001) and Ge(001), with zero-point terms added and the lowest of our mechanisms for each, r²SCAN+rVV10 was off by 0.33 eV on average (98% of their mean size), and too low in each. On the same structures the error was 0.26 eV (77%) in HSE06-D3(BJ), 0.21 eV (62%) in rev-vdW-DF2, 0.19 eV (57%) in RPBE. An apparent activation energy of sticking is only a rough measure of the saddle's energy from the gas. RPBE has no dispersion term, so can put a state that dispersion binds, as it does a large adsorbed molecule, far too high. The methods' agreement is therefore also counted without it."], "members": [{"member": "GaAs, at a threefold atom at the trench's edge and the dimer atom that it bears (bare Ga and bare As)", "note": "Its own record lists a doubt. One of its states has partly filled levels, and so no true spin state.", "r²SCAN+rVV10": -0.53, "HSE06-D3(BJ)": -0.66, "rev-vdW-DF2": -0.46, "RPBE": 0.28}, {"member": "InAs, at a threefold atom at the trench's edge and the dimer atom that it bears (bare In and bare As)", "note": "Its own record lists a doubt.", "r²SCAN+rVV10": -0.52, "HSE06-D3(BJ)": -0.64, "rev-vdW-DF2": -0.44, "RPBE": 0.26}], "agreement": {"margin": 0.03, "all methods but RPBE": {"on_each_member's_sign": {"agree": 2, "disagree": 0}, "on_each_pair's_order": {"agree": 0, "disagree": 0, "too_close_to_tell": 1}}, "all methods": {"on_each_member's_sign": {"agree": 0, "disagree": 2}, "on_each_pair's_order": {"agree": 0, "disagree": 0, "too_close_to_tell": 1}}, "HSE06-D3(BJ) against r²SCAN+rVV10": {"on_each_member's_sign": {"agree": 2, "disagree": 0}, "on_each_pair's_order": {"agree": 0, "disagree": 0, "too_close_to_tell": 1}, "mean_difference": -0.125, "mean_absolute_difference_as_percent_of_the_mean_size": 23.8, "mean_absolute_difference_in_changes_between_members_as_percent_of_their_mean_size": null}, "rev-vdW-DF2 against r²SCAN+rVV10": {"on_each_member's_sign": {"agree": 2, "disagree": 0}, "on_each_pair's_order": {"agree": 0, "disagree": 0, "too_close_to_tell": 1}, "mean_difference": 0.075, "mean_absolute_difference_as_percent_of_the_mean_size": 14.3, "mean_absolute_difference_in_changes_between_members_as_percent_of_their_mean_size": null}, "RPBE against r²SCAN+rVV10": {"on_each_member's_sign": {"agree": 0, "disagree": 2}, "on_each_pair's_order": {"agree": 0, "disagree": 0, "too_close_to_tell": 1}, "mean_difference": 0.795, "mean_absolute_difference_as_percent_of_the_mean_size": 151.4, "mean_absolute_difference_in_changes_between_members_as_percent_of_their_mean_size": null}}}, {"quantity": "the reaction energy, in eV", "methods_and_checks": ["Plane-wave PAW DFT on slabs in the DFT code, with no zero-point terms. A learned potential proposed the structures, r²SCAN+rVV10 converged them, and any other method is a single point on those. This sort of step missed our check against measurements. Against 3 measured activation energies of hydrides' and HCl's sticking on Si(001) and Ge(001), with zero-point terms added and the lowest of our mechanisms for each, r²SCAN+rVV10 was off by 0.33 eV on average (98% of their mean size), and too low in each. On the same structures the error was 0.26 eV (77%) in HSE06-D3(BJ), 0.21 eV (62%) in rev-vdW-DF2, 0.19 eV (57%) in RPBE. An apparent activation energy of sticking is only a rough measure of the saddle's energy from the gas. RPBE has no dispersion term, so can put a state that dispersion binds, as it does a large adsorbed molecule, far too high. The methods' agreement is therefore also counted without it."], "members": [{"member": "GaAs, at a threefold atom at the trench's edge and the dimer atom that it bears (bare Ga and bare As)", "note": "Its own record lists a doubt. One of its states has partly filled levels, and so no true spin state.", "r²SCAN+rVV10": -2.28, "HSE06-D3(BJ)": -2.46, "rev-vdW-DF2": -1.98, "RPBE": -1.12}, {"member": "InAs, at a threefold atom at the trench's edge and the dimer atom that it bears (bare In and bare As)", "note": "Its own record lists a doubt.", "r²SCAN+rVV10": -2.18, "HSE06-D3(BJ)": -2.35, "rev-vdW-DF2": -1.89, "RPBE": -1.12}], "agreement": {"margin": 0.03, "all methods but RPBE": {"on_each_member's_sign": {"agree": 2, "disagree": 0}, "on_each_pair's_order": {"agree": 1, "disagree": 0}}, "all methods": {"on_each_member's_sign": {"agree": 2, "disagree": 0}, "on_each_pair's_order": {"agree": 0, "disagree": 0, "too_close_to_tell": 1}}, "HSE06-D3(BJ) against r²SCAN+rVV10": {"on_each_member's_sign": {"agree": 2, "disagree": 0}, "on_each_pair's_order": {"agree": 1, "disagree": 0}, "mean_difference": -0.175, "mean_absolute_difference_as_percent_of_the_mean_size": 7.8, "mean_absolute_difference_in_changes_between_members_as_percent_of_their_mean_size": 10.0}, "rev-vdW-DF2 against r²SCAN+rVV10": {"on_each_member's_sign": {"agree": 2, "disagree": 0}, "on_each_pair's_order": {"agree": 1, "disagree": 0}, "mean_difference": 0.295, "mean_absolute_difference_as_percent_of_the_mean_size": 13.2, "mean_absolute_difference_in_changes_between_members_as_percent_of_their_mean_size": 10.0}, "RPBE against r²SCAN+rVV10": {"on_each_member's_sign": {"agree": 2, "disagree": 0}, "on_each_pair's_order": {"agree": 0, "disagree": 0, "too_close_to_tell": 1}, "mean_difference": 1.11, "mean_absolute_difference_as_percent_of_the_mean_size": 49.8, "mean_absolute_difference_in_changes_between_members_as_percent_of_their_mean_size": 100.0}}}]}